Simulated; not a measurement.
{"formula": "PNF2", "space_group": "Cmc2_1", "property": "band gap under pressure", "method": {"name": "r²SCAN+rVV10, from cells of slightly less and more volume with the shape and atoms relaxed, at 0 K", "program": "dft", "known_error": "In our tests of r²SCAN on nine mostly stiff crystals without moments, the gap's dE/d ln V was on average 1.0 eV from the measured one and its dE/dP 7 meV per GPa, though a soft crystal's error per GPa can be many times that."}, "notes": ["Its molecules, chains or layers are only weakly bound to one another, so the modulus, and any slope per GPa, is rough.", "The remaining notes are on the crystal's structure and ground state.", "The gap of a halide in r²SCAN+rVV10 is typically 25 to 35% too narrow, by our tests."], "values": {"gap_slope_with_pressure_meV_per_GPa": 117, "gap_slope_with_log_volume_eV": -1.86, "least_direct_gap_slope_with_log_volume_eV": -1.89, "hydrostatic_bulk_modulus_GPa": 15.8}, "structure": {"cell": {"a": 8.373, "b": 5.143, "c": 4.907}, "sites": [["P", "4a", 0, 0.144, 0], ["N", "4a", 0, 0.0999, 0.3135], ["F", "8b", 0.1399, 0.3279, 0.9304]], "relaxed_in": "r²SCAN+rVV10", "starting_structure": "a calculated one from the Materials Project"}, "ground_state": {"method": "r²SCAN+rVV10", "program": "dft", "energy_above_hull_meV_per_atom": 0, "band_gap_eV": 6.54, "magnetic_order": "none"}, "notes_on_the_results": {"notes": ["With 2% less and more volume (steps of 0.02 in ln V), and the shape and atoms relaxed, the pressure changes by +0.35 and −0.29 GPa, which is a bulk modulus of 15.8 GPa. Each 1% of volume changes a by 0.44%, b by 0.47% and c by 0.09%.", "The r²SCAN+rVV10 gap changes by +38 meV when squeezed and by −36 meV when stretched, so dE/d ln V is −1.86 eV and dE/dP is 117.2 meV per GPa.", "The least direct gap changes by +39 meV when squeezed and by −37 meV when stretched, so its dE/d ln V is −1.89 eV and its dE/dP is 119.1 meV per GPa."]}, "run_times": {"this_property": ["r²SCAN+rVV10 relaxation in a fixed cell, 6 runs (8 atoms, 384 k-points): from 9 s (1 step) to 50 s (7 steps) on 16 vCPUs, summing to 2.5 min.", "r²SCAN+rVV10 single point with band energies, 3 runs (8 atoms, 96 k-points, bands at 56 k-points): 10 to 13 s each on 4 vCPUs (AMD EPYC), summing to 35 s.", "Together these used 43 vCPU-minutes."]}}